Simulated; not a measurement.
{"reaction": "SiH2Me2 → SiH2Me + Me", "what": "Loss of Me from dimethylsilane as a radical, in the gas", "ligands": {"Me": "methyl"}, "about": "Each species is calculated as one uncharged molecule in vacuum, in its lowest form found, whatever its form in a real solid, liquid or vapour. Molecules are chosen to fill series, and some have never been made.", "series": ["Loss of Me from MH2Me2 as a radical, in the gas", "Loss of X from SiH2X2 as a radical, in the gas", "Loss of Me from SiMe2Z2 as a radical, in the gas", "Loss of Me from SiMeₙH₄₋ₙ as a radical, in the gas"], "method": {"program": "The DFT code, in Gaussian basis sets, with all electrons and scalar relativity (X2C).", "structures": "Shapes, conformers and spins were searched with the learned potential OrbMol-v2. The lowest few of each spin were then relaxed in PBE0-D3(BJ), which also gave the harmonic vibrations. That used x2c-TZVPPall on C and H, and the energies' basis on other atoms.", "energies": "Single points on those structures, each with a search for lower electronic states, in x2c-TZVPPall (quadruple zeta from K on) with added diffuse functions, and with no counterpoise correction. Open shells are unrestricted, and so is a singlet where that lowers it. Each species has the spin that is lowest in ωB97M-V, which is the main method. ωB97M(2) is a double hybrid.", "CCSD(T)": "On restricted Hartree–Fock orbitals, in x2c-TZVPPall, plus MP2's change on going to x2c-QZVPPall with added diffuse functions. Hf to Hg instead have cc-pwCVTZ-PP and cc-pwCVQZ-PP, with core potentials. The valence is correlated, with any shells just under it, and the rest is frozen. It isn't extrapolated to a complete basis.", "thermal_terms": "An ideal gas at 1 bar, of rigid rotors with PBE0-D3(BJ)'s unscaled harmonic vibrations. The entropy of modes under about 100 cm⁻¹ is damped by Grimme's formula. Only one conformer counts, so entropies and free energies of floppy molecules are rough. All the methods share these terms, and the spin–orbit shift.", "charges_and_bond_orders": "Intrinsic charges and spin populations come from the DFT code's own form of intrinsic atomic orbitals, and bond orders are Wiberg–Mayer indices in similar orbitals.", "spin_orbit_coupling": "Only degenerate radicals' first-order lowering is counted, from their PBE0 orbitals, or for a free atom from the DFT code's built-in PBE atom."}, "check_against_measurements": "On 36 measured main-group bond enthalpies (nearly all to H, halogens or alkyls, and none of them to Ga or In), ωB97M-V is off by a mean of 10 kJ/mol (3.1%), and passes the marks that were set beforehand. Its changes between like molecules are 18% off, and 40 of the 40 clear ones have the right sign. The other methods' mean errors are PBE0-D3(BJ) 4.7% on 39, r²SCAN-D4 5.4% on 39, ωB97M(2) 3.3%, CCSD(T) 3.3% on 38. Cases that the two ωB97M functionals were probably fitted to don't count for those.", "check_of_the_search": "Of 139 random reactions that were searched again, with 2.5 times the effort and other random starts, 0 of 263 species and 2 of 32 saddles came out over 4 kJ/mol lower. The largest fall in a barrier was 41 kJ/mol (13%). The reaction enthalpies moved by a mean of 0.1 kJ/mol (0.04%). That leaves out 1 whose repeat hadn't ended.", "products_less_reactants": {"enthalpy_at_298_K_kJ_per_mol": {"ωB97M-V": 383.7, "PBE0-D3(BJ)": 364.2, "r²SCAN-D4": 347.4, "ωB97M(2)": 383.0, "CCSD(T)": 373.5}, "agreement": "The 5 values agree on its sign. They span 36 kJ/mol, or 9% of ωB97M-V's.", "its_parts_kJ_per_mol": {"ωB97M-V electronic energy": 401.1, "spin–orbit shift": 0.0, "PBE0-D3(BJ) zero-point energy": -23.6, "heating to 298 K": 6.3}, "PBE0-D3(BJ)_entropy_at_298_K_J_per_mol_K": 166, "ωB97M-V_Gibbs_energy_at_1_bar_kJ_per_mol": {"298 K": 334, "500 K": 300, "700 K": 267}, "D3(BJ)_dispersion's_part_of_PBE0's_value_kJ_per_mol": 5.5}, "the_broken_bond_in_PBE0-D3(BJ)": {"ligand": "Me", "distances_Å": {"Si–C": 1.871}, "bond_order": 0.93, "relaxed_force_constant_N_per_m": 288, "ligand's_intrinsic_charge_e": -0.28, "ligand's_Bader_charge_e": -0.69, "electronic_energy_to_part_the_unrelaxed_fragments_kJ_per_mol": 418, "their_relaxation_afterwards_kJ_per_mol": {"the rest": -1, "the ligand": -36}}, "ceilings_on_the_rate": {"method": "A rough ceiling, as no path was searched: the equilibrium constant, times the rate at which the two products would rejoin if every collision of hard spheres 5 Å across did so, and at most kT/h. A barrier to rejoining, a change of spin or the need to line up makes the real rate lower, perhaps by powers of ten. It's the forward rate alone, in the high-pressure limit, so a small molecule at a reactor's pressure can be far slower, and a surface far faster. The rates aren't checked against measurements, and an error of 10 kJ/mol changes one 8-fold at 300 °C. The methods share their entropies, whose error can be tenfold too, and isn't in the spread.", "200 °C": {"log10_of_the_rate_per_s": {"ωB97M-V": -23.6, "PBE0-D3(BJ)": -21.4, "r²SCAN-D4": -19.6, "ωB97M(2)": -23.5, "CCSD(T)": -22.5}, "spread_across_methods_in_powers_of_ten": 4.0, "in_ωB97M-V": {"set_by": "the products' parting", "ΔH_kJ_per_mol": 385, "log10_of_the_prefactor_of_exp(−ΔH/RT)_per_s": 18.9}}, "300 °C": {"log10_of_the_rate_per_s": {"ωB97M-V": -16.2, "PBE0-D3(BJ)": -14.4, "r²SCAN-D4": -12.9, "ωB97M(2)": -16.2, "CCSD(T)": -15.3}, "spread_across_methods_in_powers_of_ten": 3.3, "in_ωB97M-V": {"set_by": "the products' parting", "ΔH_kJ_per_mol": 384, "log10_of_the_prefactor_of_exp(−ΔH/RT)_per_s": 18.8}}, "400 °C": {"log10_of_the_rate_per_s": {"ωB97M-V": -11.1, "PBE0-D3(BJ)": -9.5, "r²SCAN-D4": -8.2, "ωB97M(2)": -11.0, "CCSD(T)": -10.3}, "spread_across_methods_in_powers_of_ten": 2.8, "in_ωB97M-V": {"set_by": "the products' parting", "ΔH_kJ_per_mol": 384, "log10_of_the_prefactor_of_exp(−ΔH/RT)_per_s": 18.7}}}, "species": [{"species": "SiH2Me2", "name": "dimethylsilane", "formula": "C2H8Si", "spin": "singlet", "starts_relaxed": {"by the learned potential": 16, "by DFT, until clearly higher": 1}, "in_PBE0-D3(BJ)": {"bonds_to_the_centre": [{"ligand": "H", "count": 2, "distances_Å": {"Si–H": 1.491}, "bond_order": 0.94, "relaxed_force_constant_N_per_m": 275, "ligand's_intrinsic_charge_e": -0.14}, {"ligand": "Me", "count": 2, "distances_Å": {"Si–C": 1.871}, "bond_order": 0.93, "relaxed_force_constant_N_per_m": 288, "ligand's_intrinsic_charge_e": -0.28}], "angles_degrees": {"C–Si–C": [111], "C–Si–H": [110], "H–Si–H": [107]}, "centre's_charge_e": {"intrinsic": 0.84, "Bader": 2.77}, "dipole_moment_D": 0.8, "highest_filled_level_eV": -8.82, "orbital_gap_eV": 8.66, "zero_point_energy_kJ_per_mol": 236.2, "entropy_at_298_K_J_per_mol_K": 297, "strongest_harmonic_infrared_bands_[cm⁻¹,km/mol]": [[877, 70], [920, 219], [956, 93], [1276, 45], [2192, 272]], "atoms_Å": "Si 0.000 0.000 0.000; H 0.494 -1.394 -0.186; H -1.256 0.135 -0.792; C -0.367 0.297 1.811; H 0.536 0.181 2.414; H -1.112 -0.409 2.181; H -0.752 1.306 1.969; C 1.277 1.207 -0.643; H 0.927 2.236 -0.537; H 1.488 1.031 -1.699; H 2.215 1.111 -0.091"}}, {"species": "SiH2Me", "name": "dihydrido(methyl)silicon", "formula": "CH5Si", "spin": "doublet", "⟨S²⟩_in_ωB97M-V": 0.751, "starts_relaxed": {"by the learned potential": 24, "by DFT, until clearly higher": 3}, "in_PBE0-D3(BJ)": {"bonds_to_the_centre": [{"ligand": "H", "count": 2, "distances_Å": {"Si–H": 1.49}, "bond_order": 0.96, "relaxed_force_constant_N_per_m": 274, "ligand's_intrinsic_charge_e": -0.12}, {"ligand": "Me", "count": 1, "distances_Å": {"Si–C": 1.874}, "bond_order": 0.97, "relaxed_force_constant_N_per_m": 278, "ligand's_intrinsic_charge_e": -0.25}], "angles_degrees": {"C–Si–H": [112], "H–Si–H": [109]}, "centre's_charge_e": {"intrinsic": 0.48, "Bader": 2.03}, "centre's_intrinsic_spin_population": 0.97, "dipole_moment_D": 0.93, "highest_filled_level_eV": -5.9, "orbital_gap_eV": 3.8, "zero_point_energy_kJ_per_mol": 134.4, "entropy_at_298_K_J_per_mol_K": 268, "strongest_harmonic_infrared_bands_[cm⁻¹,km/mol]": [[835, 62], [881, 39], [927, 87], [2180, 77], [2203, 137]], "atoms_Å": "Si 0.000 0.000 0.000; H -0.576 -1.369 -0.120; H -0.558 0.869 -1.074; C -0.290 0.729 1.703; H 0.146 0.094 2.476; H -1.361 0.822 1.901; H 0.158 1.720 1.781"}}, {"species": "Me", "name": "methyl radical", "formula": "CH3", "smiles": "[CH3]", "spin": "doublet", "⟨S²⟩_in_ωB97M-V": 0.753}], "run_times": ["search over shapes, conformers and spins, with the learned potential OrbMol-v2, 3 runs (4 to 11 atoms): 14 to 17 s each on 4 vCPUs (AMD EPYC).", "PBE0-D3(BJ) relaxations and vibrations, in the DFT code, 3 runs (4 to 11 atoms): 14 to 44 s each on 4 vCPUs (AMD EPYC, Intel Xeon).", "single points in four functionals, with PBE0's charges and bond orders, in the DFT code, 3 runs (4 to 11 atoms): 15 to 35 s each on 4 vCPUs (AMD EPYC).", "CCSD(T) in a triple-zeta basis, and MP2 in a quadruple-zeta one, in the DFT code (11 atoms): 11 s on 8 vCPUs (AMD EPYC).", "CCSD(T) in a triple-zeta basis, and MP2 in a quadruple-zeta one, in the DFT code, 2 runs (4 to 7 atoms): 4 to 18 s each on 4 vCPUs (AMD EPYC).", "PBE0-D3(BJ) single points of the two unrelaxed fragments, in the DFT code (7 atoms): 3 s on 4 vCPUs (AMD EPYC)."]}